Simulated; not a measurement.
{"formula": "NbO2", "space_group": "I4_1/a", "property": "sound speeds, the Debye temperature, and rough estimates of the thermal conductivity", "method": {"name": "Christoffel's equation for sound, starting from the crystal as relaxed in vdW-DF3-opt2", "program": "VASP 6.6.1", "in_general": "The elastic constants, from strained cells in the ground state's own method, give the speeds and the Debye temperature. Cahill's model gives the conductivity of a glass, and Slack's formula a rough one for the crystal, with no scattering calculated and the anharmonicity guessed from Poisson's ratio. In our test on 51 measured crystals, with r²SCAN's elastic constants, Slack's was typically off by a factor of 2.6, either way. The ground state's own program gives the stresses. Our own scripts fit the elastic constants to them, and apply the published formulas."}, "structure": {"origin_choice": 2, "cell": {"a": 13.695, "c": 6.023}, "sites": [["Nb", "16f", 0.1133, 0.1234, 0.4743], ["Nb", "16f", 0.125, 0.3834, 0.2214], ["O", "16f", 0.0131, 0.3735, -0.0149], ["O", "16f", 0.0273, 0.3763, 0.5058], ["O", "16f", 0.1248, 0.0238, 0.7484], ["O", "16f", 0.1255, 0.0127, 0.2569]], "relaxed_in": "vdW-DF3-opt2", "starting_structure": "a measured one from the Crystallography Open Database"}, "values": {"longitudinal_sound_speed_of_a_polycrystal_in_km/s": null, "shear_sound_speed_of_a_polycrystal_in_km/s": null, "Debye_mean_of_the_sound_speeds_in_km/s": null, "highest_sound_speed_in_any_direction_in_km/s": null, "lowest_sound_speed_in_any_direction_in_km/s": null, "acoustic_impedance_of_a_polycrystal_in_MRayl": null, "Debye_temperature_from_the_elastic_constants_in_K": null, "least_lattice_thermal_conductivity_at_300_K_by_Cahill's_model_in_W/(m_K)": null, "lattice_thermal_conductivity_at_300_K_by_Slack's_formula_in_W/(m_K)": null}, "notes_on_the_results": {"notes": ["Sound, from the elastic constants by VASP's vdW-DF3-opt2: not settled, since a strained cell's calculation failed."]}, "run_times": {"this_calculation": ["The learned potential PET-OMat, finite-difference Hessian to precondition DFT's relaxation (48 atoms): 24 s on 4 vCPUs (AMD EPYC).", "VASP, vdW-DF3-opt2 relaxation in a fixed cell for the elastic constants, unfinished (48 atoms, 8×8×8 k-mesh): 10 h on 32 vCPUs (AMD EPYC).", "Together these used 320 vCPU-hours."]}}